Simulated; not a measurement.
{"what": "the B 1s, Si 2p, Ge 2p and O 1s XPS lines at a defect", "defect": "a dangling bond on Si, backed by two Si and one Ge (a centre of the Pb family)", "passivant": "B in place of the Si", "place": "0.9 Å into the Si₀.₅Ge₀.₅ from interface 1, strained Si₀.₅Ge₀.₅(001) under SiO₂", "stack": "SiO₂ on strained Si₀.₅Ge₀.₅(001)", "series": ["XPS lines: B in place of the X (X is the site's own atom), at the dangling bond that H106 leaves in a stack of SiO₂ on Si(001) (model 3), and in stacks of the same bonding, by the channel's share of Ge"], "model": "The clean cell has 208 atoms and is 10.9 × 10.9 Å in the plane. It repeats 18 Å of Si₀.₅Ge₀.₅ and 12 Å of amorphous SiO₂, with no vacuum. In the plane the Si₀.₅Ge₀.₅ has r²SCAN's lattice constant of Si (a = 5.444 Å). The alloy is ordered, but its atoms that bond to the film's anions are all Si, and so are those that bear H. Its band edges are those of a 16-atom cell, which in r²SCAN lay within 0.06 eV (about 10% of the gap) of the mean of six random 64-atom ones. The film is one small, fully bonded network of about 2.2 g/cm³, which stands in for the glass. The channel's atoms with one, two and three bonds to O number 2, 5 and 2 at interface 1, and 2, 5 and 0 at interface 2. The cell has the bonds of a model of SiO₂ on Si(001). That is one of 48 networks that were annealed by switching bonds under a model of springs, with six H atoms on chosen sorts of site. The learned potential PET-MAD relaxed the lowest, and r²SCAN chose among eight for a low energy, a clean gap, a small field in the channel and a usual density. The cell was aged until 47 anneals and pushes with PET-MAD proposed nothing that r²SCAN put 0.01 eV lower. r²SCAN then relaxed its atoms and its period. A real interface has many local structures, and this is only one. The disorder of so small a cell leaves a built-in field of about 0.5 V/nm in the film, in HSE06, which shifts its levels with depth.", "method": "XPS binding energies by ΔSCF in VASP 6.6.1, with plane waves to 420 eV and PAW potentials, in the screened hybrid HSE06, the meta-GGA r²SCAN and the GGA PBEsol, each self-consistent. A binding energy is the total energy with one core electron taken from one atom, less the ground state's, with the atoms held. The valence electrons relax about the hole. The hole is spherical and has no spin, and the other core electrons are frozen, so there are no multiplets, spin–orbit splittings, satellites or widths. The structures were relaxed beforehand in our DFT code's HSE06. The runs have the one k-point (¼, ¼, ¼). The electron leaves the cell, and the hole's periodic images are removed by this study's own solution of Komsa and Pasquarello's model, with the layers' calculated optical permittivities. That leaves a lone hole at its nearest interface, with the thick layer on each side going on for ever, and with any layer of under 8.5 Å between them as it is. No layer has free carriers. The defect has the lowest form that a search found near its site, from starts that were built by rule or proposed by learned potentials. It's named as it was built, and its bonds show what it became. Only a few of the added and near atoms have a hole. Most near ones were picked for a bond to an added atom or for the largest change of their potential in our DFT code, so they aren't typical. Each charge has the spin that a search for lower electronic states found in our DFT code, and keeps it with the hole. Of the charges that stayed at the defect, those given are up to three that HSE06 has lowest as the Fermi level crosses the gap of Si₀.₅Ge₀.₅, with the one at its top, and the neutral one of a bare O vacancy. None under −4 was tried, and those over +4 only for some impurities and added protons. The defect's own images are removed by that model too, with static permittivities, and its cell is lined up with the clean stack at the far atoms. The PAW files are B_GW, Ge_d_GW, H, O and Si_GW. VASP's warning from BRMIX comes once, as a charged cell's run starts from neutral atoms' densities, and is harmless there. Where mixing didn't settle, a run went on by direct minimisation, and any error from FEXCP is that first try's.", "known_errors": "Against measurements, this study's HSE06 values (r²SCAN's at metals) were off on average by 0.32 eV (28.4%) in 55 shifts of atoms at interfaces or defects (with the right sign in 50 of the 51 of 0.3 eV or more), 0.33 eV (12.1%) in 16 shifts between layers (with the right sign in 16 of the 16 of 0.3 eV or more) and 0.42 eV (42% of a typical shift of 1 eV) in 38 lines counted from another element's or from a metal's Fermi level. Our marks are 25% with nine right signs in ten for each of the first two groups, and 0.5 eV for the third. By those, the first misses. Without GeO₂'s values, whose miss led us to change Ge's PAW file, the first group was 0.29 eV (26.6%) off, and the first misses. 49 more measured values have no calculated one. A measured peak's assignment to a bonding is itself often inferred, and some were measured on another shell, as Ga's and Ge's 3d. Of the shifts in the first two groups, Si's 36 were 0.20 eV (10.8%) off; Ge's 5 were 0.70 eV (39%) off, too small; O's 12 were 0.50 eV (32.1%) off. As a test of the frozen core, HSE06's shifts between gas molecules were set against all-electron ΔSCF in PySCF: B 1s was, in one shift, 0.33 eV (7%) too large; Si 2p was, on average over 5 shifts, 0.26 eV (12%) too large; Ge 2p was, on average over 4 shifts, 0.04 eV (1%) too large; O 1s was, on average over 15 shifts, 0.02 eV (1%) off. In r²SCAN, a cell of twice the area moved six shifts in three clean stacks by up to 0.04 eV (4% of a shift of 1 eV), and a 4 × 4 mesh of k-points by up to 0.01. A shift between two layers includes this model's interface dipole. Its error can only be judged from the band offsets, which have the functional's own error too. In our DFT code's HSE06 its barrier for electrons from Si₀.₅Ge₀.₅ into amorphous SiO₂, as a mean over its interfaces, is 0.70 eV (23%) under one laboratory's measurement. Over this study's defects the size checks average 0.02, 0.03 and 0.07 eV at charges 0, ±1 and ±2 (about 9, 3 and 6% of the initial-state changes), though far-reaching forms have none. At ±3 and ±4, where few have one, the correction for the defect's images averages 0.4 eV (25%). No higher charge has one, so those are the least sure. ", "notes": ["An unpaired electron splits the lines of the atoms that it lies on, and the values are of the mean.", "No value is given where it wasn't run, as r²SCAN's hole had drawn electrons into an empty level. That is so in HSE06 for B209 in charge 0.", "No value is given where the hole pulls an empty level under the filled ones, and draws electrons into it, which sudden photoemission need not do. That is so in r²SCAN and PBEsol for B209 in charge 0."], "conventions": "A shift is positive where the binding energy is higher, and counts from a layer's mean line in the clean stack: Si 2p and Ge 2p from that of the Si₀.₅Ge₀.₅ and O 1s from that of the amorphous SiO₂. A mean line is that of the layer's regular inner atoms, with their mean initial state and the mean screening of up to three of them. A shift's initial-state part is that of the core's Kohn–Sham level in the ground state, and its final-state part is the rest, which comes from how the hole is screened. Each binding energy is calculated as a difference from the same line in a gas, and put on an absolute scale by the measured B 1s at 202.85 eV in BF₃ (as given in Beach, Lawrence Berkeley Laboratory report LBL-19459, 1985), Si 2p at 107.3 eV in SiH₄ (as given in Ozaki, arXiv:1607.05544, 2016) and O 1s at 539.9 eV in H₂O (as given in Huang, J. Chem. Theory Comput., 20, 7990, 2024). A shift uses no measured value. The valence edge of Si₀.₅Ge₀.₅ is its bulk's, at the layer's middle in the clean stack, in each functional's own bands, and a crystal's includes spin–orbit coupling. Its distance from this cell's last filled level is our DFT code's, with r²SCAN's for PBEsol. A measurement from the Fermi level is higher by that level's height over the edge. An IAO charge is an atom's charge in our DFT code's intrinsic atomic orbitals, in HSE06, without the hole. Atoms keep their numbers in the clean stack. A depth counts from the plane that divides two layers, which an interface's own atoms can lie on either side of. Both interfaces are strained Si₀.₅Ge₀.₅(001) under SiO₂. Added atoms follow the last. A change is an atom's binding energy with the defect, less its own in the clean stack. Places in Å count from the defect's centre, with z across the layers.", "mean_lines_of_the_clean_stack": [{"line": "Si 2p", "layer": "Si₀.₅Ge₀.₅", "inner_atoms": 36, "of_which_a_hole_counts_in_the_mean": 1, "shift_eV": "the zero", "Si 2p binding energy from the valence edge of Si₀.₅Ge₀.₅, eV": {"HSE06": 99.67, "r²SCAN": 99.78, "PBEsol": 100.07}, "standard_deviation_of_their_initial_state_shifts_in_PBEsol_eV": 0.07, "slope_of_the_layer's_initial_state_shifts_along_z_in_PBEsol_eV_per_nm": -0.03, "part of the line that is screening by the other layers, in the continuum model, eV": 0.02}, {"line": "Ge 2p", "layer": "Si₀.₅Ge₀.₅", "inner_atoms": 36, "of_which_a_hole_counts_in_the_mean": 1, "shift_eV": "the zero", "Ge 2p binding energy from the valence edge of Si₀.₅Ge₀.₅, less that of gaseous GeH₄ from the vacuum, eV": {"HSE06": -7.7, "r²SCAN": -7.59, "PBEsol": -7.35}, "standard_deviation_of_their_initial_state_shifts_in_PBEsol_eV": 0.05, "slope_of_the_layer's_initial_state_shifts_along_z_in_PBEsol_eV_per_nm": -0.03, "part of the line that is screening by the other layers, in the continuum model, eV": 0.02}, {"line": "Si 2p", "layer": "amorphous SiO₂", "inner_atoms": 17, "of_which_a_hole_counts_in_the_mean": 3, "shift_eV": {"HSE06": 4.2, "r²SCAN": 4.3, "PBEsol": 3.9}, "Si 2p binding energy from the valence edge of Si₀.₅Ge₀.₅, eV": {"HSE06": 103.86, "r²SCAN": 104.08, "PBEsol": 103.98}, "standard_deviation_of_their_initial_state_shifts_in_PBEsol_eV": 0.23, "slope_of_the_layer's_initial_state_shifts_along_z_in_PBEsol_eV_per_nm": 0.69, "part of the line that is screening by the other layers, in the continuum model, eV": -0.24}, {"line": "O 1s", "layer": "amorphous SiO₂", "inner_atoms": 28, "of_which_a_hole_counts_in_the_mean": 3, "shift_eV": "the zero", "O 1s binding energy from the valence edge of Si₀.₅Ge₀.₅, eV": {"HSE06": 532.85, "r²SCAN": 533.13, "PBEsol": 533.27}, "standard_deviation_of_their_initial_state_shifts_in_PBEsol_eV": 0.15, "slope_of_the_layer's_initial_state_shifts_along_z_in_PBEsol_eV_per_nm": 0.69, "part of the line that is screening by the other layers, in the continuum model, eV": -0.24}], "the_same_atoms_in_the_clean_stack": [{"atom": "Si105", "place": "0.6 Å into the amorphous SiO₂ from interface 1", "bonds_angstrom": {"O200": 1.645, "O174": 1.652, "Si100": 2.301, "Ge103": 2.391}, "iao_charge": 1.06, "Si 2p shift, eV": {"HSE06": 1.78, "r²SCAN": 1.81, "PBEsol": 1.59}, "parts_of_PBEsol's_shift_eV": {"initial_state": 0.84, "final_state": 0.75}}, {"atom": "Ge93", "place": "2.1 Å into the Si₀.₅Ge₀.₅ from interface 1", "bonds_angstrom": {"Si100": 2.396, "Si87": 2.4, "Si101": 2.407, "Ge82": 2.424}, "iao_charge": -0.16, "Ge 2p shift, eV": {"HSE06": -0.01, "r²SCAN": -0.02, "PBEsol": -0.03}, "parts_of_PBEsol's_shift_eV": {"initial_state": -0.1, "final_state": 0.07}}, {"atom": "O174", "place": "1.5 Å into the amorphous SiO₂ from interface 1", "bonds_angstrom": {"Si135": 1.623, "Si105": 1.652}, "bond_angles_degrees": [132], "iao_charge": -0.91, "O 1s shift, eV": {"HSE06": -0.84, "r²SCAN": -0.85, "PBEsol": -0.86}, "parts_of_PBEsol's_shift_eV": {"initial_state": -0.01, "final_state": -0.85}}], "with_the_defect": [{"charge": "0", "net_spin_moment_mu_B": 0, "Fermi levels at which our DFT code's HSE06 has it lowest of the charges that stayed at the defect, in eV over the valence edge of Si₀.₅Ge₀.₅ where that layer comes nearest, in a gap of 0.74 eV": [0.0, 0.64], "place": "1.2 Å into the Si₀.₅Ge₀.₅ from interface 1", "new_bonds_angstrom": {"Si92–B209": 2.0, "Ge93–B209": 2.08, "Si105–B209": 1.97}, "atoms_with_a_hole": [{"atom": "B209", "which": "added", "place": "1.2 Å into the Si₀.₅Ge₀.₅ from interface 1", "bonds_angstrom": {"Si105": 1.971, "Si92": 1.995, "Ge93": 2.079}, "bond_angles_degrees": [108, 124, 125], "iao_charge": -0.5}, {"atom": "Si105", "which": "bonded to the added B", "place": "0.5 Å into the amorphous SiO₂ from interface 1", "bonds_angstrom": {"O174": 1.647, "O200": 1.649, "B209": 1.971, "Ge103": 2.442}, "iao_charge": 1.2, "Si 2p shift, eV": {"HSE06": 1.73, "r²SCAN": 1.68, "PBEsol": 1.41}, "parts_of_PBEsol's_shift_eV": {"initial_state": 0.73, "final_state": 0.68}, "change_eV": {"HSE06": -0.05, "r²SCAN": -0.13, "PBEsol": -0.18}, "parts_of_PBEsol's_change_eV": {"initial_state": -0.1, "final_state": -0.08}}, {"atom": "Ge93", "which": "bonded to the added B", "place": "2.0 Å into the Si₀.₅Ge₀.₅ from interface 1", "bonds_angstrom": {"B209": 2.079, "Si87": 2.432, "Si101": 2.445, "Ge82": 2.447}, "iao_charge": 0.0, "Ge 2p shift, eV": {"HSE06": -0.02, "r²SCAN": -0.08, "PBEsol": -0.11}, "parts_of_PBEsol's_shift_eV": {"initial_state": -0.16, "final_state": 0.05}, "change_eV": {"HSE06": -0.01, "r²SCAN": -0.06, "PBEsol": -0.09}, "parts_of_PBEsol's_change_eV": {"initial_state": -0.06, "final_state": -0.03}}, {"atom": "O174", "which": "3.0 Å from the defect's centre", "place": "1.4 Å into the amorphous SiO₂ from interface 1", "bonds_angstrom": {"Si135": 1.623, "Si105": 1.647}, "bond_angles_degrees": [134], "iao_charge": -0.91, "O 1s shift, eV": {"HSE06": -0.82, "r²SCAN": -0.89, "PBEsol": -0.93}, "parts_of_PBEsol's_shift_eV": {"initial_state": -0.07, "final_state": -0.86}, "change_eV": {"HSE06": 0.02, "r²SCAN": -0.04, "PBEsol": -0.07}, "parts_of_PBEsol's_change_eV": {"initial_state": -0.06, "final_state": -0.01}}], "near_atoms_angstrom": {"B209": [0.0, 0.0, 0.0], "Si105": [0.86, -0.61, 1.66], "Si92": [-1.4, -1.01, -1.0], "Ge93": [1.19, 1.48, -0.84], "O174": [1.42, 0.69, 2.52], "O200": [0.26, -1.62, 2.82], "Ge103": [2.56, -2.06, 0.67], "Ge84": [-0.07, -2.42, -2.45], "Si87": [2.57, 0.27, -2.43], "Si99": [-2.47, -2.66, 0.32], "Ge82": [-0.18, 2.96, -2.23], "Si83": [-2.81, 0.17, -2.48], "O208": [-1.27, -3.65, 0.81], "Ge95": [1.49, -3.57, -0.98], "Si101": [2.93, 2.73, 0.33], "O107": [-3.24, 2.46, -0.47], "O190": [-3.23, -2.08, 1.64]}, "PBEsol's initial-state changes of the near atoms' lines, with no hole, eV": {"Si105 2p": -0.1, "Si92 2p": -0.06, "Ge93 2p": -0.06, "O174 1s": -0.06, "O200 1s": -0.03, "Ge103 2p": -0.01, "Ge84 2p": 0.0, "Si87 2p": 0.0, "Si99 2p": -0.03, "Ge82 2p": 0.0, "Si83 2p": 0.03, "O208 1s": -0.07, "Ge95 2p": -0.05, "Si101 2p": 0.0, "O107 1s": -0.03, "O190 1s": -0.06}}, {"charge": "−1", "net_spin_moment_mu_B": 1, "hirshfeld_spins_in_dft's_HSE06": {"B209": 0.45}, "Fermi levels at which our DFT code's HSE06 has it lowest of the charges that stayed at the defect, in eV over the valence edge of Si₀.₅Ge₀.₅ where that layer comes nearest, in a gap of 0.74 eV": [0.64, 0.74], "place": "1.1 Å into the Si₀.₅Ge₀.₅ from interface 1", "new_bonds_angstrom": {"Si92–B209": 1.96, "Ge93–B209": 2.07, "Si105–B209": 1.94}, "atoms_with_a_hole": [{"atom": "B209", "which": "added", "place": "1.1 Å into the Si₀.₅Ge₀.₅ from interface 1", "bonds_angstrom": {"Si105": 1.939, "Si92": 1.965, "Ge93": 2.066}, "bond_angles_degrees": [107, 122, 124], "iao_charge": -0.78, "B 1s binding energy from the valence edge of Si₀.₅Ge₀.₅, eV": {"HSE06": 186.92, "r²SCAN": 187.14, "PBEsol": 187.93}}, {"atom": "Si105", "which": "bonded to the added B", "place": "0.5 Å into the amorphous SiO₂ from interface 1", "bonds_angstrom": {"O174": 1.665, "O200": 1.668, "B209": 1.939, "Ge103": 2.422}, "iao_charge": 1.19, "Si 2p shift, eV": {"HSE06": 1.05, "r²SCAN": 1.1, "PBEsol": 0.98}, "parts_of_PBEsol's_shift_eV": {"initial_state": 0.26, "final_state": 0.72}, "change_eV": {"HSE06": -0.73, "r²SCAN": -0.7, "PBEsol": -0.6}, "parts_of_PBEsol's_change_eV": {"initial_state": -0.58, "final_state": -0.02}}, {"atom": "Ge93", "which": "bonded to the added B", "place": "2.0 Å into the Si₀.₅Ge₀.₅ from interface 1", "bonds_angstrom": {"B209": 2.066, "Si87": 2.426, "Ge82": 2.437, "Si101": 2.437}, "iao_charge": 0.04, "Ge 2p shift, eV": {"HSE06": -0.57, "r²SCAN": -0.56, "PBEsol": -0.47}, "parts_of_PBEsol's_shift_eV": {"initial_state": -0.54, "final_state": 0.07}, "change_eV": {"HSE06": -0.56, "r²SCAN": -0.54, "PBEsol": -0.44}, "parts_of_PBEsol's_change_eV": {"initial_state": -0.44, "final_state": 0.0}}, {"atom": "O174", "which": "3.0 Å from the defect's centre", "place": "1.4 Å into the amorphous SiO₂ from interface 1", "bonds_angstrom": {"Si135": 1.611, "Si105": 1.665}, "bond_angles_degrees": [134], "iao_charge": -0.91, "O 1s shift, eV": {"HSE06": -1.42, "r²SCAN": -1.41, "PBEsol": -1.33}, "parts_of_PBEsol's_shift_eV": {"initial_state": -0.45, "final_state": -0.88}, "change_eV": {"HSE06": -0.58, "r²SCAN": -0.56, "PBEsol": -0.47}, "parts_of_PBEsol's_change_eV": {"initial_state": -0.45, "final_state": -0.02}}], "near_atoms_angstrom": {"B209": [0.0, 0.0, 0.0], "Si105": [0.94, -0.68, 1.55], "Si92": [-1.28, -1.05, -1.05], "Ge93": [1.25, 1.39, -0.89], "O174": [1.56, 0.57, 2.46], "O200": [0.33, -1.69, 2.73], "Ge103": [2.65, -2.13, 0.64], "Ge84": [-0.02, -2.49, -2.51], "Si99": [-2.36, -2.72, 0.23], "Si87": [2.65, 0.21, -2.48], "Ge82": [-0.08, 2.88, -2.29], "Si83": [-2.72, 0.07, -2.54], "O208": [-1.18, -3.74, 0.73], "Si101": [3.01, 2.64, 0.24], "O107": [-3.18, 2.4, -0.56], "Ge95": [1.58, -3.62, -1.05], "O190": [-3.13, -2.16, 1.56]}, "PBEsol's initial-state changes of the near atoms' lines, with no hole, eV": {"Si105 2p": -0.58, "Si92 2p": -0.47, "Ge93 2p": -0.44, "O174 1s": -0.45, "O200 1s": -0.42, "Ge103 2p": -0.35, "Ge84 2p": -0.35, "Si99 2p": -0.3, "Si87 2p": -0.33, "Ge82 2p": -0.27, "Si83 2p": -0.26, "O208 1s": -0.34, "Si101 2p": -0.25, "O107 1s": -0.25, "Ge95 2p": -0.29, "O190 1s": -0.32}}], "agreement_of_the_functionals_on_the_changes": {"margin": 0.1, "all methods": {"on_each_atom's_sign": {"agree": 3, "disagree": 0, "too_close_to_tell": 3}, "on_each_pair's_order": {"agree": 11, "disagree": 0, "too_close_to_tell": 4}}, "r²SCAN against HSE06": {"on_each_atom's_sign": {"agree": 3, "disagree": 0, "too_close_to_tell": 3}, "on_each_pair's_order": {"agree": 11, "disagree": 0, "too_close_to_tell": 4}, "mean_difference": -0.02, "mean_absolute_difference_as_percent_of_the_mean_size": 13.3, "mean_absolute_difference_in_changes_between_atoms_as_percent_of_their_mean_size": 14.4}, "PBEsol against HSE06": {"on_each_atom's_sign": {"agree": 3, "disagree": 0, "too_close_to_tell": 3}, "on_each_pair's_order": {"agree": 11, "disagree": 0, "too_close_to_tell": 4}, "mean_difference": 0.01, "mean_absolute_difference_as_percent_of_the_mean_size": 33.8, "mean_absolute_difference_in_changes_between_atoms_as_percent_of_their_mean_size": 35.5}}, "median minutes for one hole on 32 CPUs, with each functional starting from the last one's orbitals": {"PBEsol": 4.7, "r²SCAN": 5.6, "HSE06": 28.9}, "run_times": ["single points of the ground state in VASP, in PBEsol, then r²SCAN, then HSE06, 3 runs (207 to 208 atoms): 1,834 to 5,641 s each on 32 vCPUs (AMD EPYC).", "single points with a core hole in VASP, in PBEsol, then r²SCAN, then HSE06, 18 runs (207 to 208 atoms): 1,587 to 4,433 s each on 32 vCPUs (AMD EPYC, Intel Xeon).", "single points with a core hole in VASP, in PBEsol, then r²SCAN, 2 runs (207 atoms): 774 to 1,867 s each on 32 vCPUs (AMD EPYC)."]}